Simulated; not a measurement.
{"formula": "NaInSi2O6", "space_group": "C2/c", "property": "refractive index and optical absorption", "method": {"name": "r²SCAN by independent particles, moved to HSE06's gap, without excitons, local fields, phonons or spin–orbit coupling", "program": "dft", "known_error": "In our tests on 54 crystals with direct gaps over 1.2 eV, it missed the refractive index measured below the gap by 3% on average, while Abbe numbers were about a quarter too high, and absorption near the edge was often only half the measured."}, "notes": ["The remaining notes are on the crystal's structure and ground state.", "The gap in r²SCAN is typically 20 to 30% too narrow, by our tests."], "structure": {"cell": {"a": 9.934, "b": 9.136, "c": 5.382, "beta": 107.46}, "sites": [["Na", "4e", 0, 0.198, 0.25], ["In", "4e", 0, 0.605, 0.25], ["Si", "8f", 0.208, 0.0864, 0.7497], ["O", "8f", 0.1198, 0.4196, 0.1538], ["O", "8f", 0.1425, 0.2455, 0.6792], ["O", "8f", 0.1509, 0.011, 0.9783]], "relaxed_in": "r²SCAN", "starting_structure": "a calculated one from the Materials Project"}, "values": {"refractive_index_at_long_wavelengths": 1.66, "electronic_permittivity": 2.74, "refractive_index_at_589_nm": 1.67, "birefringence_at_long_wavelengths": 0.005, "birefringence_at_589_nm": 0.005, "abbe_number": 66, "onset_of_direct_absorption_at_1_per_μm_eV": 5.83, "onset_above_band_gap_eV": 0.24, "onset_of_direct_absorption_at_10_per_μm_eV": 7.1, "direct_absorption_at_589_nm_per_μm": 0, "efficiency_of_an_ideal_solar_cell_0.5_μm_thick_by_direct_absorption_percent": 0.0}, "measured": ["Measured: refractive index 1.693 (at 589 nm, petrographic microscope)."], "ground_state": {"method": "r²SCAN", "program": "dft", "energy_above_hull_meV_per_atom": 0, "magnetic_order": "none"}, "notes_on_the_results": {"notes": ["Every transition is moved up by 1.12 eV, which makes the least direct gap 5.72 eV, as in HSE06. The band gap in HSE06 is 5.59 eV, and without phonons nothing is absorbed between the two.", "The transition across r²SCAN's least direct gap, at Γ, is allowed: its Kane energy 2|p|²/m is 1.15 eV, as a mean over polarisations.", "Some polarisation reaches 1 per μm at 5.74 eV, and at 6.48 eV all of them do, a spread of 0.75 eV. The first polarisation lies at 10° from c and the last along b, 90° apart.", "Up to 13 eV, the mean ε₂, smoothed, has peaks of 1.3 at 8.4 eV and 3.3 at 11.4 eV.", "The onsets share the error of HSE06's gap. In our tests on crystals other than halides to which it gave 4 to 6 eV, HSE06 missed 14 measured band gaps by 0.4 eV on average, nearly always too narrow, and 28 edges of absorption by as much, either way."]}, "run_times": {"this_property": ["HSE06 single point with band energies (20 atoms, 24 k-points, bands at 4 k-points): 25 s on 16 vCPUs (AMD EPYC).", "r²SCAN single point with independent-particle optics, 2 runs (20 atoms, 75 k-points): 19 s (1 k-point for the optics, 36 empty bands) and 7.3 min (54 empty bands) on 4 vCPUs (AMD EPYC).", "Together these used 37 vCPU-minutes."]}}